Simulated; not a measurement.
{"formula": "Gd2ReO5", "space_group": "P4/n", "property": "Mössbauer parameters", "of": {"nucleus": "155Gd"}, "method": {"name": "r²SCAN", "program": "dft", "known_error": "In our tests its isomer shifts missed 17 measured ones by 0.02 mm/s on average, of a range of 0.7."}, "notes": ["The parameters are for atoms at rest. Velocities are for the γ ray of 86.5 keV. The coupling is eQVzz, for the ground level's tabulated quadrupole moment Q of +1270 mb (Stone, IAEA, INDC(NDS)-0833, 2021).", "The isomer shift is against a source in SmPd₃, from the density at the nucleus by a straight line that is fitted to the measured shifts of 17 sites. Thirteen of those sites are in closely related silicides, and none is in an oxide. In our tests on three metals, Vzz was 0.4 to 1.6 times the measured one.", "Spin–orbit coupling is left out, which can move the gradients at and beside Gd and Re. In our tests it moved some heavy elements' by next to nothing, and Bi's in Bi₂Se₃ by over half.", "The gradients are those of the magnetic state, whose order, uneven filling of the orbitals or slight distortion can give a site a gradient or an asymmetry that the structure's symmetry forbids.", "The remaining notes are on the crystal's structure and ground state.", "The gap in r²SCAN is typically 20 to 30% too narrow, by our tests.", "With spin–orbit coupling a gap in r²SCAN is usually too narrow, so it needn't be nearer the real one than the gap without.", "r²SCAN can choose the wrong magnetic order, or give one to a crystal that really has none."], "caution": "The crystal's structure or ground state is in some doubt; see the notes after the results.", "structure": {"origin_choice": 2, "cell": {"a": 8.577, "c": 5.712}, "sites": [["Gd", "8g", 0.0998, 0.6085, 0.2495], ["Re", "2c", 0.25, 0.25, 0.1511], ["Re", "2c", 0.25, 0.25, 0.5413], ["O", "2a", 0.25, 0.75, 0], ["O", "2b", 0.25, 0.75, 0.5], ["O", "8g", 0.0497, 0.1592, 0.6027], ["O", "8g", 0.0497, 0.3428, 0.0984]], "relaxed_in": "r²SCAN", "starting_structure": "a measured one from the Crystallography Open Database"}, "values": {"sites": {"Gd": {"isomer_shift_mm_per_s": 0.57, "quadrupole_coupling_mm_per_s": 8.48, "Vzz_1e21_V_per_m2": 19.3, "asymmetry": 0.63, "Vzz_axis": "towards a neighbouring O"}}}, "ground_state": {"method": "r²SCAN", "program": "dft", "energy_above_hull_meV_per_atom": 0, "magnetic_order": "antiferromagnetic"}, "notes_on_the_results": {"notes": ["No hyperfine field is given, since in our tests at Eu and Gd its contact part was 3 to 8 times the whole measured field.", "The remaining notes are on the crystal's structure and ground state.", "The ground state's band edges weren't searched for again with spin–orbit coupling, so its gap with that may be too wide."]}, "run_times": {"this_property": ["r²SCAN single point with electric field gradients (32 atoms, 90 k-points, spin-polarised): 95 s on 16 vCPUs (AMD EPYC)."]}}